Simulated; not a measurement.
{"formula": "BaY2ZnS5", "space_group": "I4/mcm", "property": "orbital make-up of the electronic states", "method": {"name": "r²SCAN, with Löwdin's projections of the states", "program": "our DFT code", "known_error": "In our tests on 61 crystals, our DFT code and VASP agreed within 0.05 eV on a centre and 1 point on a share nine times in ten, but another choice of orbitals often changes a share by 10 to 60% of itself, and typically moves a centre by 0.1 eV, or by 0.3 for an early metal's d and 0.7 for a metal's p."}, "notes": ["Our DFT code projects the states on free atoms' orbitals, made orthogonal by Löwdin's method, and our own script averages over energy, so counts and shares are approximate.", "A shell's centre is the mean energy of the middle 80% of its filled states, over all its element's atoms, and its marks are the means around their 10% and 90% points. Its count includes its share of the bonds, so a formally empty shell has one too.", "In our tests against measurement (in arXiv:1505.05245 and arXiv:2007.11150), r²SCAN put the d states of Zn and Cd 1.6 to 3.2 eV too high.", "Energies are from the valence-band top, and states are counted down to −17 eV. A shell may have gaps between its marks, so its centre is a mean and needn't be a level. Weight in a distant band can pull a mark far out, and the centre too.", "The shares of the highest filled and the lowest empty state are means over any states that are degenerate with them. Those within 0.3 eV can differ, since a flatter band nearby can outweigh that state.", "The rest of the states lies in shells that aren't named, such as most elements' outer s, or in no orbital, as between the atoms. Most metals' empty p shells aren't projected on, so their neighbours' counts and shares take in part of that weight.", "The empty d shell of Ba is projected on for the shares, and not for the counts.", "The d shells of Ba and Y are wide enough to take in part of the neighbours' states, so their weight in the filled states can be too high.", "These states are calculated without spin–orbit coupling, which would split Ba 5p.", "The remaining notes are on the crystal's structure and ground state.", "The gap in r²SCAN is typically 20 to 30% too narrow, by our tests."], "structure": {"cell": {"a": 7.705, "c": 13.502}, "sites": [["Ba", "4a", 0, 0, 0.25], ["Y", "8h", 0.1617, 0.6617, 0], ["Zn", "4b", 0, 0.5, 0.25], ["S", "4c", 0, 0, 0], ["S", "16l", 0.1486, 0.6486, 0.3694]], "relaxed_in": "r²SCAN", "starting_structure": "a guess, made by putting other elements into another crystal's structure, and relaxing or resizing it with learned potentials"}, "values": {"filled_shells": {"Ba 5p": {"electrons_per_atom": 6.0, "centre_eV": -12.49, "lower_mark_eV": -13.2, "upper_mark_eV": -11.7}, "Y 4d": {"electrons_per_atom": 1.8, "centre_eV": null, "lower_mark_eV": null, "upper_mark_eV": -1.3}, "Zn 3d": {"electrons_per_atom": 10.0, "centre_eV": -6.87, "lower_mark_eV": -7.0, "upper_mark_eV": -6.1}, "S 3p": {"electrons_per_atom": 5.0, "centre_eV": -2.45, "lower_mark_eV": -4.6, "upper_mark_eV": -0.8}}, "shares_within_0.3_eV_of_the_valence_band_top_percent": {"S 3p": 93, "Ba 5d": 3, "Y 4d": 1, "the rest": 2}, "shares_within_0.3_eV_of_the_conduction_band_bottom_percent": {"Y 4d": 81, "Ba 5d": 5, "S 3p": 4, "the rest": 10}, "shares_of_the_highest_filled_state_percent": {"S 3p": 98, "the rest": 2}, "shares_of_the_lowest_empty_state_percent": {"Y 4d": 81, "Ba 5d": 4, "S 3p": 2, "the rest": 13}}, "ground_state": {"method": "r²SCAN", "program": "our DFT code", "energy_above_hull_meV_per_atom": 83, "magnetic_order": "none"}, "notes_on_the_results": {"notes": ["Part of Y 4d lies far down, among the s bands, which pull its lower mark down to −12.2 eV, and can pull its centre too, which comes out at −3.91 eV, so neither is given as a value.", "Ba 5p nowhere holds most of the states, so it has no band of its own."]}, "run_times": {"this_property": ["Our DFT code, r²SCAN single point with density of states, 2 runs (18 atoms, 4×4×4 k-mesh, 9×9×9 k-mesh for the density of states): 26 to 28 s each on 16 vCPUs (AMD EPYC).", "Of these, the runs added for the analysis of the shells (methods run: r²SCAN) used 7.5 vCPU-minutes.", "Of these, the runs added for the analysis of the band edges (methods run: r²SCAN) used 6.9 vCPU-minutes.", "A calculation may also rest on runs that weren't added for it."]}}